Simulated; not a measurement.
{"title": "Selective deposition: binding and first reactions of SiMe₃(NMe₂) [(dimethylamino)trimethylsilane] on β-Si₃N₄(0001) with 6.0 Cl and 6.0 NH per nm²", "notation": "A star marks what is bound to the surface. Me is methyl and NMe₂ is dimethylamido.", "series": [{"series": "Selective deposition: SiMe₃(NMe₂) [(dimethylamino)trimethylsilane] on each surface", "what_changes": "the surface"}, {"series": "Selective deposition: each inhibitor on β-Si₃N₄(0001) with 6.0 Cl and 6.0 NH per nm²", "what_changes": "the inhibitor"}], "method": {"slab": "The slab was cut from the bulk crystal, with five atomic planes. Its lowest layers are held at the bulk's places, and their cut bonds are capped with H. Its top was annealed with the learned potential PET-MAD-S 1.6, and r²SCAN+rVV10 then chose among several forms. For this record DFT relaxed all but the 60 held atoms of the slab's 141 (Si₄₅N₆₀H₂₇Cl₉), in a periodic cell of 13.16 by 13.16 Å at 120° (1.50 nm²) that is 30 Å high.", "dft": "Plane-wave PAW DFT, with a cutoff of 510 eV (around which the plane waves fade out), the Γ point alone, Gaussian smearing of 0.01 eV and a dipole correction. Each gas is one molecule in a box, at the same cutoff. Structures were converged on r²SCAN+rVV10's own forces, to 0.03 eV/Å unless a doubt says otherwise, by our optimiser, in which a learned potential only chooses the next point. Each energy is then a single point with a search for lower electronic states, magnetic ones included. The values in HSE06-D3(BJ), optB88-vdW, rev-vdW-DF2 and ωB97M-V are such single points on r²SCAN+rVV10's structures, and not those methods' own minima or saddles.", "search_for_poses": "Poses of the whole molecule were proposed by the learned potential PET-MAD-S 1.6.0 and another learned potential, from 240 starts and by brief heating. DFT relaxed 6 of the lowest. The bound state is the lowest that stayed whole, of those and of the reactions' own starts, and a lower one may exist.", "search_for_reactions": "The sorts of reaction were chosen by rule, from the molecule's groups and the face's sites. Each was searched with the potential PET-MAD (PET-MAD-S 1.6, learned from r²SCAN without spin), with D3(BJ) added, from many docked starts at a few sites of each kind and from the lowest poses, by climbing from half-made bonds and by driving them. A second search with a learned potential proposed further paths. DFT followed the likeliest paths of the likeliest sorts, going by their tops and by how firmly their products are held. A product is its own path's, and a lower one may lie at another site. A saddle has a negative curvature in DFT, and was followed down on both sides. No barrier was searched for between the gas, the bound state and a path's own start. A lower path, or another reaction altogether, may exist.", "warnings": "The optimiser's points go through the program's interface for dynamics, which can warn of a trajectory's energy whenever the search jumps to an unrelated structure. A real change of electronic state at a given structure shows against its single point, and is then listed as a doubt.", "states": "All of these are r²SCAN+rVV10's, unless a key names another method. An atom's number is its place in the cell, and a bonded neighbour is any atom within about 1.3 times the sum of the covalent radii, which at a saddle can be a mere contact. Energies count from the surface before the step, with any arriving gas far away. An imaginary wavenumber is from DFT's curvature along a direction that the optimiser's model gave, so its size is a lower limit. A slab's gap and edges are those of the whole thin slab at its k-points, surface states and underside included, so they aren't the material's own. Where a molecule has no bound empty level, its LUMO is a state of its box. The dipole is the whole cell's, and is positive where its positive end is on top. Lists of vibrations hold the other atoms still, and so can give a smaller imaginary one. Positions are those of the molecule and the atoms that hold it, with the vacuum along +z."}, "known_errors": ["This method's transition states missed our check against measurements: r²SCAN+rVV10 put 18 of 19, mostly of small molecules on silicon and metals, lower against the gas than experiments do, and was off by 0.38 eV on average (76% of their mean size, or 3.7 decades in a rate at 250 °C), and rev-vdW-DF2 by 0.30 eV (59%). A second check judged r²SCAN+rVV10's mean errors by pass marks that we fixed beforehand. Its measurements are mostly of small molecules, and its desorptions mostly of weakly bound ones, near 200 K. The 55 free-energy barriers to desorption from metals were 22% off, mostly too high, which passes, but is no better than guessing one value for all (rev-vdW-DF2 was 30% off, mostly too low, and misses). Without Au and Ag r²SCAN+rVV10's error is 32%, which would miss. The 31 on bare oxides and graphite were 18% off, which passes (rev-vdW-DF2 was 29% off, and misses). The 20 prefactors of desorption were 1.5 decades off, mostly too high, which only just passes, but is no better than guessing one value for all. The 16 free-energy barriers to a first reaction on metals were 26% off, mostly too low, which misses (rev-vdW-DF2 was 26% off, mostly too low, and misses). The 14 free-energy barriers to a layer's decomposition on metals were 51% off, mostly too high, which misses, and is no better than guessing one value for all (rev-vdW-DF2 was 50% off, and misses). The worst was four times too high, in a perfect layer that left its fragments no free site, and 3 more layers gave no value. The 10 chances that a precursor reacts at a collision were 4.2 decades off, too high in 8, which misses, and is no better than guessing one value for all (rev-vdW-DF2 was 4.0 decades off, too high in 8, and misses). About half of those references are our estimates from the dose that saturates a face, whereas the calculation is for its best site. The 12 chances that H₂ or CH₄ reacts at a collision with a metal were 1.6 decades off, too high in 12, which passes (rev-vdW-DF2 was 1.0 decades off, too high in 10, and passes). The 43 full layers' densities were 27% off, which misses. On metals the outcome was right for 42 of 43 molecules that react on heating, and 18 of 27 that leave whole, which misses. Another 5 of its slowest cases hadn't ended. No rate was checked for a precursor of Mo, Ru or Hf, on a native oxide, or for any precursor on a layer.", "In r²SCAN+rVV10, 39 bound states moved by 0.02 eV on average (1% of the binding), and by 0.2 eV at most. The tops of 34 fastest reactions moved by 0.11 eV (11% of the barrier): four were lower by 0.1 to 0.5 eV, and three were higher, the worst by 0.8 and 1.2 eV. Once a slower reaction's top fell by 0.5 eV, which made it the fastest. Both searches share their potentials and their rules for sites, so they can miss the same path.", "Outside the rates, energies are electronic ones, extrapolated to no smearing, with no zero-point, thermal or entropy terms and no spin–orbit coupling. They hold for this slab and coverage, and the slab's size wasn't varied for this case.", "The face is one ideal slab, without steps, defects or impurities other than any that its description names, and it carries one such molecule in each cell.", "These are calculated steps on ideal slabs, and no forecast of whether or where a film grows, even where the methods agree. A rule that we built on such steps called 22 of 50 published cases of selective deposition rightly (44%), where always saying “no selectivity” gets 25."], "binding": {"value": {"quantity": "adsorption energy, which is negative where it binds. With its sign turned it's the barrier to desorption, if none lies in the way of adsorption", "eV": {"r²SCAN+rVV10": -0.41, "HSE06-D3(BJ)": -0.49, "optB88-vdW": -0.57, "rev-vdW-DF2": -0.39, "ωB97M-V": -0.47}, "agreement": "The slab's 5 methods with dispersion agree on the sign, and span 0.18 eV, or 44% of r²SCAN+rVV10's value."}, "relaxed_poses_above_the_lowest_in_r²SCAN+rVV10_eV": "0.00, 0.00, 0.01, 0.01, 0.01, 0.01. These are the relaxations' own energies, before any search for a lower magnetic state.", "held_by": "no bond or hydrogen bond, going by distances", "shortest_distances_Å": {"its N to the face's Cl": 3.1}, "states": {"the surface alone": {"bonded_neighbours_Å": {"Cl138": "Si90 2.07"}, "bader_charges_e": {"Cl138": -0.79}, "gap_eV": {"r²SCAN+rVV10": 4.64, "HSE06-D3(BJ)": 5.04}, "band_edges_from_the_vacuum_eV": {"r²SCAN+rVV10": {"highest_filled": -6.46, "lowest_empty": -1.82}, "HSE06-D3(BJ)": {"highest_filled": -7.08, "lowest_empty": -2.04}}, "dipole_e_Å": -1.1}, "the free molecule": {"bonded_neighbours_Å": {"Si142": "N156 1.73, C143 1.87, C147 1.87, C151 1.88", "N156": "C155 1.45, C157 1.45, Si142 1.73"}, "bader_charges_e": {"Si142": 3.02, "N156": -1.51}, "homo_lumo_gap_eV": {"r²SCAN+rVV10": 4.76, "HSE06-D3(BJ)": 5.12}}, "the bound molecule": {"bonded_neighbours_Å": {"Cl138": "Si90 2.06", "Si142": "N156 1.73, C151 1.87, C143 1.87, C147 1.88", "N156": "C155 1.45, C157 1.45, Si142 1.73"}, "bader_charges_e": {"Cl138": -0.79, "Si142": 3.02, "N156": -1.52, "sum over the atoms from the gas": 0.01}, "gap_eV": {"r²SCAN+rVV10": 3.26, "HSE06-D3(BJ)": 3.7}, "dipole_e_Å": -1.03}}, "vibrations": {"method": "r²SCAN+rVV10, harmonic, with imaginary wavenumbers written as negative", "moving_atoms": "C5H15NSi", "zero_point_energy_less_the_reactants_eV": 0.01, "wavenumbers_per_cm": [3107, 3106, 3096, 3095, 3091, 3090, 3088, 3087, 3018, 3017, 3009, 2987, 2965, 2930, 2924, 1518, 1496, 1477, 1470, 1468, 1459, 1455, 1451, 1447, 1444, 1441, 1432, 1306, 1273, 1265, 1264, 1196, 1161, 1114, 1087, 1007, 863, 849, 848, 767, 747, 685, 677, 675, 664, 582, 374, 333, 310, 242, 232, 224, 205, 194, 190, 172, 157, 124, 98, 59, 47, 45, 33, 27, 22, 13]}, "positions_Å": "Si90 -2.69 7.82 12.99; Cl138 -2.19 8.70 14.79; Si142 -2.53 8.26 18.51; C143 -1.52 6.76 18.04; H144 -0.51 6.77 18.47; H145 -2.01 5.85 18.40; H146 -1.42 6.68 16.95; C147 -2.51 8.43 20.38; H148 -2.93 7.54 20.87; H149 -3.11 9.29 20.71; H150 -1.50 8.57 20.76; C151 -4.29 8.04 17.94; H152 -4.95 8.84 18.27; H153 -4.69 7.10 18.35; H154 -4.35 7.97 16.85; C155 -2.62 10.85 17.47; N156 -1.86 9.65 17.72; C157 -0.43 9.90 17.73; H158 -3.69 10.62 17.38; H159 -2.30 11.31 16.53; H160 -2.50 11.61 18.26; H161 0.12 8.97 17.85; H162 -0.13 10.59 18.54; H163 -0.11 10.35 16.79"}, "reactions": [{"sort": "a swap of its NMe₂ for the face's Cl", "equation": "Cl* + SiMe₃(NMe₂) → NMe₂* + SiMe₃Cl", "reacting_bonds": {"where_the_path's_search_began": "in place of a Cl atom bonded to one Si", "bonds_to_form": ["Si142–Cl135", "N156–Si87"], "bonds_to_break": ["Cl135–Si87", "Si142–N156"]}, "outcome": "One saddle was found on the path.", "doubts": ["Some of these results are doubtful; see the notes after them."], "clusters": "A value “on a cluster” is the slab's in ωB97M-V, plus the named method's less ωB97M-V's on C5H21ClN4Si2, which is cut from each structure around the reacting atoms, with H on its 5 cut bonds. A gas is its own cluster. Those runs are the DFT code's, all-electron and scalar-relativistic, with the functionals in x2c-TZVPPall with added diffuse functions, and with no counterpoise correction. CCSD(T) is on restricted Hartree–Fock orbitals, with a frozen core and frozen natural orbitals, in x2c-TZVPPall, and MP2 adds the step to x2c-QZVPPall with diffuse functions, without extrapolating. Whatever the cluster leaves out, such as most of a molecule's binding by dispersion, stays the hybrid's. As a test of the cut, the change from r²SCAN+rVV10 to ωB97M-V in the reaction energy differs by 0.06 eV between cluster and slab, or 25% of that value.", "values": [{"quantity": "barrier, from the bound molecule to the highest saddle", "eV": {"r²SCAN+rVV10": 3.67, "HSE06-D3(BJ)": 3.83, "optB88-vdW": 3.54, "rev-vdW-DF2": 3.54, "ωB97M-V": 3.74}, "agreement": "The slab's 5 methods with dispersion span 0.29 eV, or 8% of r²SCAN+rVV10's value."}, {"quantity": "energy of the highest saddle, from the reactants apart", "eV": {"r²SCAN+rVV10": 3.26, "CCSD(T) on a cluster": 3.33, "HSE06-D3(BJ)": 3.34, "optB88-vdW": 2.97, "rev-vdW-DF2": 3.15, "ωB97M-V": 3.28}, "agreement": "The slab's 5 methods with dispersion agree on the sign, and span 0.37 eV, or 11% of r²SCAN+rVV10's value."}, {"quantity": "reaction energy with all the products on the surface, from the reactants apart", "eV": {"r²SCAN+rVV10": -0.55, "CCSD(T) on a cluster": -0.65, "HSE06-D3(BJ)": -0.6, "optB88-vdW": -0.65, "rev-vdW-DF2": -0.47, "ωB97M-V": -0.65}, "agreement": "The slab's 5 methods with dispersion agree on the sign, and span 0.18 eV, or 33% of r²SCAN+rVV10's value."}, {"quantity": "reaction energy with the by-product in the gas, from the reactants apart", "eV": {"r²SCAN+rVV10": -0.23, "CCSD(T) on a cluster": -0.29, "HSE06-D3(BJ)": -0.21, "optB88-vdW": -0.22, "rev-vdW-DF2": -0.18, "ωB97M-V": -0.29}, "agreement": "The slab's 5 methods with dispersion agree on the sign, and span 0.11 eV, or 48% of r²SCAN+rVV10's value."}, {"quantity": "desorption energy of the by-product, which includes the surface's relaxation afterwards, with no barrier searched for", "eV": {"r²SCAN+rVV10": 0.31, "CCSD(T) on a cluster": 0.36, "HSE06-D3(BJ)": 0.39, "optB88-vdW": 0.43, "rev-vdW-DF2": 0.3, "ωB97M-V": 0.36}, "agreement": "The slab's 5 methods with dispersion agree on the sign, and span 0.13 eV, or 42% of r²SCAN+rVV10's value."}], "notes": ["Where two minima follow each other on the path, the saddle between them wasn't located. They can differ in conformation or in bonding."], "states": [{"state": "the path's start", "is": "a minimum", "energy_eV": -0.38, "lengths_Å": {"Si142–Cl135": 4.02, "N156–Si87": 5.01, "Cl135–Si87": 2.06, "Si142–N156": 1.73}, "bonded_neighbours_Å": {"Si87": "N98 1.69, N96 1.71, N81 1.73, Cl135 2.06", "Cl135": "Si87 2.06", "Si142": "N156 1.73, C151 1.87, C143 1.87, C147 1.87", "N156": "C155 1.44, C157 1.45, Si142 1.73"}, "bader_charges_e": {"Si87": 3.18, "Cl135": -0.79, "Si142": 3.02, "N156": -1.53, "sum over the atoms from the gas": 0.01}, "gap_eV": {"r²SCAN+rVV10": 3.16, "HSE06-D3(BJ)": 3.59}, "dipole_e_Å": -1.06}, {"state": "the saddle", "is": "a saddle", "energy_eV": 3.26, "lengths_Å": {"Si142–Cl135": 3.35, "N156–Si87": 2.57, "Cl135–Si87": 3.86, "Si142–N156": 1.92}, "angles_deg": {"Si87–Cl135–Si142": 71, "N156–Si142–Cl135": 68, "Cl135–Si87–N156": 55, "Si142–N156–Si87": 141}, "imaginary_wavenumber_per_cm": 50, "bonded_neighbours_Å": {"Si87": "N98 1.68, N96 1.71, N81 1.73", "Cl135": "none", "Si142": "C143 1.86, C151 1.87, C147 1.88, N156 1.92", "N156": "C155 1.48, C157 1.49, Si142 1.92"}, "bader_charges_e": {"Si87": 2.92, "Cl135": -0.73, "Si142": 2.93, "N156": -1.37}, "gap_eV": {"r²SCAN+rVV10": 2.66, "HSE06-D3(BJ)": 3.49}, "dipole_e_Å": -0.77}, {"state": "intermediate 1", "is": "a minimum", "energy_eV": 3.23, "lengths_Å": {"Si142–Cl135": 2.98, "N156–Si87": 2.16, "Cl135–Si87": 3.87, "Si142–N156": 2.04}}, {"state": "the path's end", "is": "a minimum", "energy_eV": -0.55, "lengths_Å": {"Si142–Cl135": 2.09, "N156–Si87": 1.71, "Cl135–Si87": 6.47, "Si142–N156": 5.97}, "bonded_neighbours_Å": {"Si87": "N98 1.70, N156 1.71, N96 1.73, N81 1.76", "Cl135": "Si142 2.09", "Si142": "C143 1.86, C151 1.86, C147 1.86, Cl135 2.09", "N156": "C155 1.45, C157 1.45, Si87 1.71"}, "bader_charges_e": {"Si87": 3.22, "Cl135": -0.81, "Si142": 2.95, "N156": -1.58}, "gap_eV": {"r²SCAN+rVV10": 4.27, "HSE06-D3(BJ)": 4.71}, "dipole_e_Å": -0.63}, {"state": "the surface after the step", "is": "a minimum", "lengths_Å": {"N156–Si87": 1.71}, "bonded_neighbours_Å": {"Si87": "N98 1.70, N156 1.71, N96 1.73, N81 1.76", "N156": "C157 1.45, C155 1.45, Si87 1.71"}, "bader_charges_e": {"Si87": 3.22, "N156": -1.58}, "gap_eV": {"r²SCAN+rVV10": 4.31, "HSE06-D3(BJ)": 4.75}, "band_edges_from_the_vacuum_eV": {"r²SCAN+rVV10": {"highest_filled": -5.84, "lowest_empty": -1.53}, "HSE06-D3(BJ)": {"highest_filled": -6.5, "lowest_empty": -1.75}}, "dipole_e_Å": -0.87}, {"state": "the leaving gas", "is": "a molecule of SiC₃H₉Cl", "lengths_Å": {"Si142–Cl135": 2.08}, "bonded_neighbours_Å": {"Cl135": "Si142 2.08", "Si142": "C151 1.86, C147 1.86, C143 1.86, Cl135 2.08"}, "bader_charges_e": {"Cl135": -0.81, "Si142": 2.96}, "homo_lumo_gap_eV": {"r²SCAN+rVV10": 7.09, "HSE06-D3(BJ)": 7.35}}], "vibrations_at_its_top": {"method": "r²SCAN+rVV10, harmonic, with imaginary wavenumbers written as negative", "moving_atoms": "C5H17ClNSi2", "zero_point_energy_less_the_reactants_eV": 0.14, "wavenumbers_per_cm": [3247, 3208, 3201, 3166, 3154, 3142, 3130, 3117, 3105, 3093, 3063, 3032, 3018, 3010, 3009, 2933, 2870, 1526, 1519, 1501, 1495, 1467, 1460, 1456, 1452, 1444, 1437, 1429, 1419, 1290, 1276, 1271, 1231, 1201, 1176, 1165, 1123, 1114, 1008, 899, 873, 857, 850, 793, 778, 743, 734, 707, 686, 679, 650, 625, 598, 532, 472, 404, 396, 351, 345, 332, 324, 312, 288, 280, 265, 254, 247, 237, 203, 196, 159, 158, 139, 108, 90, 86, 64, -28]}, "positions_Å": {"the saddle": "N81 8.52 5.19 11.62; Si87 8.06 6.01 13.08; N96 8.75 7.58 13.20; N98 6.39 6.16 12.98; Cl135 10.79 3.95 14.87; Si142 8.08 4.10 16.85; C143 8.97 2.47 16.74; H144 10.02 2.58 17.04; H145 8.46 1.83 17.47; H146 8.96 1.96 15.79; C147 8.70 4.81 18.48; H148 8.48 4.04 19.22; H149 8.21 5.73 18.81; H150 9.78 4.97 18.48; C151 6.28 3.67 17.11; H152 5.71 4.46 17.61; H153 6.27 2.80 17.77; H154 5.75 3.39 16.20; C155 6.93 6.30 15.98; N156 8.15 5.56 15.61; C157 9.25 6.47 16.01; H158 6.04 5.73 15.75; H159 6.92 7.26 15.48; H160 6.92 6.52 17.06; H161 9.22 6.66 17.08; H162 9.09 7.43 15.52; H163 10.22 6.06 15.75", "the surface after the step": "N81 8.55 5.19 11.57; Si87 8.12 5.99 13.08; N96 8.79 7.58 13.09; N98 6.44 6.17 12.93; C155 7.56 4.30 15.19; N156 8.46 5.26 14.59; C157 9.47 5.66 15.55; H158 6.83 3.94 14.47; H159 7.02 4.75 16.03; H160 8.11 3.44 15.58; H161 10.25 4.88 15.67; H162 9.01 5.80 16.53; H163 9.94 6.60 15.30"}, "notes_on_the_results": {"doubts": ["Si142–N156 parted between intermediate 1 and the path's end, where no saddle was located, so the saddles given are those of other parts of the step."]}}], "other_sorts_that_were_searched": [{"sort": "exchange of its NMe₂ with the face's N–H", "equation": "N–H* + SiMe₃(NMe₂) → N–SiMe₃* + HNMe₂", "outcome": "The potential ranked it behind those above, so DFT didn't follow it."}], "rates": {"about": "Rates are by transition-state theory, from each named method's energies on r²SCAN+rVV10's structures, with a value for each temperature. The spread is the range of the methods' logarithms. rev-vdW-DF2 and optB88-vdW are close kin, so their agreement shows little. Gases are ideal, with their translation, rigid rotation, symmetry number and spin. Calculated vibrations are r²SCAN+rVV10's harmonic ones, of the whole molecule and of the surface's light atoms that it engages. A small imaginary one counts as real, and any under 50 cm⁻¹ is raised to that. Every site is taken to cover 0.2 nm², to match the calculated one, to ignore its neighbours and to trap each molecule that strikes it while it's empty. Desorption follows from that by detailed balance. “At once” marks a constant over kT/h, about 10¹³ s⁻¹, where this theory fails and no spread is given. A reaction's rate is how fast an unreacted site is converted for good, if that were its only reaction. A product can fall back until its by-product leaves, or until a further step uses it up, which is assumed to take a second. Only the time that a site spends unreacted is counted, so a rate can exceed that step's. The rate includes the wait for a molecule, so it can't exceed the collisions, and methods that all reach that limit may still differ on the barrier. Tunnelling, other conformers and a weakly bound molecule's free gliding are left out, so the spread isn't the whole error. These are single steps on an ideal face, and not rates of growth.", "celsius": [150, 250, 350, 450], "gas_pressure_Pa": 10, "log10_collisions_with_a_site_per_second": [4.4, 4.3, 4.3, 4.3], "the_whole_molecule": {"vibrations": "calculated", "entropy_of_adsorption_J_per_mol_K_at_250_C_and_1_bar": -159, "desorption": {"log10_rate_constant_per_second": {"r²SCAN+rVV10": [12.8, "at once", "at once", "at once"], "rev-vdW-DF2": ["at once", "at once", "at once", "at once"], "optB88-vdW": [10.9, 12.0, 12.7, 13.1], "HSE06-D3(BJ)": [11.8, 12.7, "at once", "at once"], "ωB97M-V": [12.1, 12.9, "at once", "at once"]}}, "log10_share_of_sites_taken_if_it_did_not_react": {"r²SCAN+rVV10": [-8.4, -9.1, -9.6, -10.0], "rev-vdW-DF2": [-8.6, -9.3, -9.8, -10.1], "optB88-vdW": [-6.5, -7.6, -8.4, -8.9], "HSE06-D3(BJ)": [-7.5, -8.4, -9.0, -9.4], "ωB97M-V": [-7.7, -8.6, -9.2, -9.6], "spread": [2.1, 1.7, 1.4, 1.2]}}, "reactions": [{"equation": "Cl* + SiMe₃(NMe₂) → NMe₂* + SiMe₃Cl", "vibrations": "calculated", "over_its_transition_state_from_the_bound_molecule": {"log10_prefactor_per_second_at_250_C": 7.9, "arrhenius_activation_energy_eV_at_250_C": {"r²SCAN+rVV10": 3.7, "rev-vdW-DF2": 3.57, "optB88-vdW": 3.57, "HSE06-D3(BJ)": 3.86, "ωB97M-V": 3.78}, "log10_rate_constant_per_second": {"r²SCAN+rVV10": [-36.2, -27.8, -22.1, -17.9], "rev-vdW-DF2": [-34.6, -26.5, -21.0, -17.0], "optB88-vdW": [-34.6, -26.5, -21.0, -17.0], "HSE06-D3(BJ)": [-38.1, -29.3, -23.3, -19.0], "ωB97M-V": [-37.1, -28.5, -22.7, -18.4], "spread": [3.5, 2.8, 2.3, 2.0]}}, "log10_reverse_rate_constant_per_second": {"r²SCAN+rVV10": [-36.5, -27.8, -21.9, -17.7], "rev-vdW-DF2": [-34.3, -26.0, -20.4, -16.4], "optB88-vdW": [-34.3, -26.1, -20.5, -16.4], "HSE06-D3(BJ)": [-38.1, -29.1, -23.0, -18.6], "ωB97M-V": [-37.9, -29.0, -22.9, -18.6], "spread": [3.8, 3.1, 2.6, 2.2]}, "desorption_of_its_by_product": {"log10_rate_constant_per_second": {"r²SCAN+rVV10": ["at once", "at once", "at once", "at once"], "rev-vdW-DF2": ["at once", "at once", "at once", "at once"], "optB88-vdW": [11.9, 12.6, 13.1, "at once"], "HSE06-D3(BJ)": [12.4, 13.0, "at once", "at once"], "ωB97M-V": [12.7, "at once", "at once", "at once"]}}, "log10_chance_that_a_colliding_molecule_reacts_before_it_leaves": {"r²SCAN+rVV10": [-49.0, -41.3, -36.0, -32.2], "rev-vdW-DF2": [-47.6, -40.2, -35.1, -31.4], "optB88-vdW": [-45.5, -38.5, -33.7, -30.1], "HSE06-D3(BJ)": [-49.9, -42.0, -36.6, -32.7], "ωB97M-V": [-49.2, -41.4, -36.1, -32.3], "spread": [4.4, 3.5, 2.9, 2.6]}, "log10_rate_per_site_per_second": {"r²SCAN+rVV10": [-44.6, -36.9, -31.7, -27.9], "rev-vdW-DF2": [-43.3, -35.8, -30.8, -27.1], "optB88-vdW": [-41.2, -34.1, -29.4, -25.9], "HSE06-D3(BJ)": [-45.6, -37.7, -32.4, -28.5], "ωB97M-V": [-44.8, -37.1, -31.8, -28.0], "spread": [4.4, 3.6, 3.0, 2.6]}}]}, "notes_on_the_results": {"doubts": ["The crystal's own narrow channels run straight through the slab, to its held back. Its lowest empty level lies at its back."]}, "run_times": ["placing of the adsorbate's starts, by geometry alone: 9 s on 4 vCPUs (Intel Xeon).", "relaxations with a learned potential, and not DFT, 2 runs (163 atoms): 1 to 66 s each on one shared H100.", "anneals by molecular dynamics, and relaxations with a learned potential, and not DFT, 2 runs (149 to 163 atoms): 44 to 51 s each on one shared H100.", "search for poses with the learned potential PET-MAD-S 1.6.0 and D3 (163 atoms): 1,744 s on 16 vCPUs (Intel Xeon).", "r²SCAN+rVV10 relaxation, with the learned potential PET-MAD choosing the steps, 10 runs (141 to 163 atoms): 39 to 187 s each on 16 vCPUs (AMD EPYC, Intel Xeon).", "r²SCAN+rVV10 single point, with a search for lower electronic states, 9 runs (141 to 163 atoms): 56 to 292 s each on 16 vCPUs (AMD EPYC, Intel Xeon).", "r²SCAN+rVV10 relaxation of a molecule in the DFT code, with the learned potential PET-MAD choosing the steps, 2 runs (14 to 22 atoms): 32 to 38 s each on 8 vCPUs (AMD EPYC, Intel Xeon).", "r²SCAN+rVV10 single point of a molecule in the DFT code, with a search for lower electronic states, 2 runs (14 to 22 atoms): 36 to 40 s each on 8 vCPUs (AMD EPYC, Intel Xeon).", "search for the step's paths with the learned potential PET-MAD and D3(BJ), 2 runs (163 atoms): 5,364 to 15,086 s each on 16 vCPUs (AMD EPYC, Intel Xeon).", "first guesses at the step's saddles with the learned potential PET-MAD and D3(BJ), 2 runs (163 atoms): 503 to 509 s each on 16 vCPUs (Intel Xeon).", "searches for saddles and their ends with a learned potential, and not DFT, 5 runs (163 atoms): 11 to 868 s each on one shared H100.", "turning groups about their bonds, with no energies: 5 s on 4 vCPUs (Intel Xeon).", "checks of the proposed structures with the learned potential PET-MAD and D3(BJ) (163 atoms): 173 s on 8 vCPUs (AMD EPYC).", "r²SCAN+rVV10 search for saddles and their ends in the DFT code, with the learned potential PET-MAD choosing the steps (163 atoms): 609 s on 32 vCPUs (AMD EPYC).", "rev-vdW-DF2 single point of a molecule in the DFT code, with a search for lower electronic states, 2 runs (14 to 22 atoms): 22 to 27 s each on 8 vCPUs (AMD EPYC).", "optB88-vdW single point of a molecule in the DFT code, with a search for lower electronic states, 2 runs (14 to 22 atoms): 24 to 28 s each on 8 vCPUs (AMD EPYC).", "HSE06-D3(BJ) single point of a molecule in the DFT code, with a search for lower electronic states (22 atoms): 15 s on one H200.", "ωB97M-V single point of a molecule in the DFT code, with a search for lower electronic states (22 atoms): 21 s on one H200.", "HSE06-D3(BJ) single point of a molecule in the DFT code, with a search for lower electronic states (14 atoms): 30 s on 8 vCPUs (AMD EPYC).", "ωB97M-V single point of a molecule in the DFT code, with a search for lower electronic states (14 atoms): 65 s on 8 vCPUs (AMD EPYC).", "rev-vdW-DF2 single point, with a search for lower electronic states, 2 runs (141 to 163 atoms): 47 to 61 s each on 16 vCPUs (AMD EPYC).", "optB88-vdW single point, with a search for lower electronic states, 2 runs (141 to 163 atoms): 45 to 51 s each on 16 vCPUs (AMD EPYC).", "HSE06-D3(BJ) single point, with a search for lower electronic states, 2 runs (141 to 163 atoms): 209 to 234 s each on 16 vCPUs (AMD EPYC).", "ωB97M-V single point, with a search for lower electronic states, 2 runs (141 to 163 atoms): 725 to 2,594 s each on 16 vCPUs (AMD EPYC, Intel Xeon).", "rev-vdW-DF2 single points on 4 structures in the DFT code, with a search for lower electronic states (163 atoms): 169 s on 16 vCPUs (AMD EPYC).", "optB88-vdW single points on 4 structures in the DFT code, with a search for lower electronic states (163 atoms): 478 s on 16 vCPUs (Intel Xeon).", "HSE06-D3(BJ) single points on 4 structures in the DFT code, with a search for lower electronic states (163 atoms): 727 s on 16 vCPUs (AMD EPYC).", "ωB97M-V single points on 4 structures in the DFT code, with a search for lower electronic states (163 atoms): 9,813 s on 16 vCPUs (Intel Xeon).", "r²SCAN+rVV10 force constants by finite differences in the DFT code, 9 runs (141 to 163 atoms): 124 to 3,081 s each on 16 vCPUs (AMD EPYC, Intel Xeon).", "r²SCAN+rVV10 force constants by finite differences in the DFT code, 2 runs (14 to 22 atoms): 425 to 1,002 s each on 8 vCPUs (AMD EPYC).", "single points of a molecule or a capped cluster in HSE06-D3(BJ), ωB97M-V, r²SCAN+rVV10, in a triple-zeta basis, in the DFT code, 7 runs (11 to 33 atoms): 8 to 50 s each on 8 vCPUs (AMD EPYC, Intel Xeon).", "CCSD(T) of a molecule or a capped cluster in a triple-zeta basis, with MP2 in a quadruple-zeta one, in the DFT code, 2 runs (11 to 14 atoms): 100 to 112 s each on 8 vCPUs (Intel Xeon).", "CCSD(T) of a molecule or a capped cluster in a triple-zeta basis, with MP2 in a quadruple-zeta one, in the DFT code, 2 runs (19 to 22 atoms): 45 to 98 s each on 16 vCPUs (AMD EPYC).", "CCSD(T) of a molecule or a capped cluster in a triple-zeta basis, with MP2 in a quadruple-zeta one, in the DFT code, 3 runs (33 atoms): 162 to 522 s each on 32 vCPUs (AMD EPYC, Intel Xeon)."]}